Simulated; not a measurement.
{"subject": "Segregation of B as an interstitial to the Σ3 (111)[1-10] symmetric tilt boundary of NiAl (CsCl type)", "series": ["Guests as interstitials at the Σ3 (111)[1-10] symmetric tilt boundary of NiAl (CsCl type), in which the guest changes", "B as an interstitial at the grain boundaries of NiAl (CsCl type), in which the boundary changes"], "method": "Plane-wave PAW r²SCAN, at a cutoff of 480 eV, with no spin–orbit coupling, zero-point energy or entropy. The periodic cell has 128 sites and one guest for every 0.57 nm² of the boundary, 8.1 Å from its images. Its size is fixed, and its second boundary, whose atoms are held, is 13.6 Å away. The learned potential PET-MAD proposed forms at the boundary from 49 starts. r²SCAN relaxed 3 of those forms, mostly the likeliest to be lowest. The perfect crystal, in a cell of 128 sites, was searched likewise. The potential also started the guest on the host's sites, with that atom pushed into a hole or onto the face, and in further holes. Forms that DFT found lower from those are included. Throughout, the perfect crystal included, the guest is an added atom. It may prefer another sort of site, which isn't compared here. A guest beside a vacancy wasn't tried, and a large one may lie lower there. Relaxations ran to 0.015 eV/Å, looser than the program's default, on 6 k-points with a Gaussian smearing of 0.25 eV. Each energy is a single point on 35 k-points, at a smearing of 0.15 eV, with a search for lower electronic states, extrapolated to no smearing. In those the program solves a few k-points and interpolates to the rest, which isn't its default, and the search's trials take a coarser mesh. The other cells' meshes are about as dense. The other methods are such single points on r²SCAN's lowest structures, scaled to their own volume of NiAl: PBEsol (360 eV, lengths × 0.9993) and RPBE (360 eV, lengths × 1.0186). Neighbours are an element's atoms up to 1.25 times as far as its nearest. A Bader charge is left out where the program warned that the basins are ill-defined. A segregation energy is a form's energy less that of the guest's lowest form in the perfect crystal, so a negative one means that the boundary binds it. Whether the guest would dissolve or precipitate isn't tested.", "known_errors": "In our tests on 6 cases in conducting compounds, twice the area moved the lowest segregation energy by 0.03 eV on average (3% of the mean size, and at most 0.05 eV), and the change in the work of separation by 0.02 eV on average (2% of the mean size, and at most 0.03 eV). Harder searches on other potentials found a form over 0.05 eV lower, in the bulk or at the boundary, in 1 of 20 random cases, and on the faces in 1 of 20. The wider cells were of NiAl, RuAl and TiN, the searches were in those, ZrN and TaN, and neither had a silicide or an antisite. An added guest in a conducting compound has many forms. ", "lab_check": "Too few measurements could be compared to pass or fail our segregation energies in conducting compounds. Against the only one, a loosely measured free energy in NiAl, r²SCAN bound the guest too strongly, by 438% of the measured size.", "clean_boundary": {"method": "r²SCAN", "crystal": "CsCl type", "sigma": 3, "disorientation_deg": 60.0, "energy_J_m2": 0.834, "excess_volume_A": 0.34, "work_of_separation_J_m2": 3.69, "roomiest_hole_radius_A": 1.94, "roomiest_hole_radius_in_the_bulk_A": 1.6, "repeat_in_coincidence_cells": 1, "found_by": "A search of 665 trials on interatomic potentials, ranked by the learned PET-MAD, varied the grains' slide, the boundary's number of atoms and its repeat, at the crystal's composition. r²SCAN relaxed the lowest candidates, and this is the lowest of those that ended soundly, or the simplest that ties with it."}, "in_the_perfect_crystal": [{"form": "interstitial", "r²SCAN": {"nearest_site_of_the_clean_cell_A": 1.43, "guest_to_neighbours_A": {"Ni": [1.79, 1.79], "Al": [2.13, 2.13, 2.13, 2.13]}, "guest_Voronoi_volume_A3": 8.1, "largest_move_of_the_host_A": 0.36, "guest_Bader_charge_e": -1.79}}], "at_the_boundary": [{"form": "interstitial, on the plane", "such_places_per_nm2": 21.12, "r²SCAN": {"nearest_site_of_the_clean_cell_A": 1.82, "guest_to_neighbours_A": {"Al": [2.17, 2.17, 2.18, 2.57, 2.58], "Ni": [2.27, 2.27, 2.28, 2.28]}, "guest_Voronoi_volume_A3": 9.7, "largest_move_of_the_host_A": 0.35, "guest_Bader_charge_e": -1.66, "segregation_energy_eV": -1.51}}, {"form": "near a site of Al, whose atom it has pushed into a hole, 2.5 Å from the plane", "such_places_per_nm2": 14.08, "r²SCAN": {"site_without_the_guest": {"neighbours": "7 Ni at a mean 2.46 Å and 7 Al at a mean 3.01 Å", "Voronoi_volume_A3": 12.8}, "guest_to_the_pushed_atom_A": 2.14, "guest_off_that_site_A": 0.87, "guest_to_neighbours_A": {"Ni": [1.95, 2.05, 2.27, 2.28, 2.39, 2.43], "Al": [2.14, 2.39, 2.4]}, "guest_Voronoi_volume_A3": 8.9, "largest_move_of_the_host_but_for_the_pushed_atom_A": 0.35, "segregation_energy_eV": -1.44}}, {"form": "interstitial, 1.9 Å from the plane", "such_places_per_nm2": 84.48, "r²SCAN": {"nearest_site_of_the_clean_cell_A": 1.33, "guest_to_neighbours_A": {"Ni": [1.85, 1.92, 2.06, 2.15], "Al": [2.09, 2.27, 2.31, 2.44]}, "guest_Voronoi_volume_A3": 8.0, "largest_move_of_the_host_A": 0.96, "guest_Bader_charge_e": -1.26, "segregation_energy_eV": -0.83}}], "lowest_form": {"segregation_energy_eV": {"r²SCAN": -1.51, "PBEsol": -1.46, "RPBE": -1.24}, "agreement": "The methods agree on the sign. In r²SCAN, PBEsol and RPBE the boundary binds the guest. They span 0.27 eV, or 18% of the largest."}, "cohesion": {"method": "The cell is parted at the weakest cut that was found for the clean boundary (others may be as weak) by 13 Å of vacuum, with a dipole correction, and relaxed. The change in the work of separation is the guest's energy on the faces less that in its lowest form at the boundary (Rice and Wang's measure), so a positive one strengthens it and a negative one embrittles it. This is ideal brittle parting, with no plasticity, and it matters only as far as the guest gathers there. r²SCAN relaxed 3 of the potential's forms on the faces.", "lab_check": "Too few measurements could be compared to pass or fail our changes to cohesion in conducting compounds. r²SCAN had the right sign for 0 of 2 guests that mechanical tests find to strengthen NiAl's boundaries, or for 2 of 2 with the guest left where the cut finds it. No other compound was checked.", "doubts": ["Some of these results are doubtful; see the notes after them."], "with_the_guest_in_its_lowest_form_on_or_just_under_either_face": {"form": "added, 0.8 Å beneath the outermost plane of a face that ends in Ni, near a site of Al, whose atom it has pushed out", "r²SCAN": {"site_without_the_guest": {"neighbours": "7 Ni at a mean 2.45 Å and 3 Al at a mean 2.93 Å"}, "guest_to_the_pushed_atom_A": 3.45, "guest_off_that_site_A": 0.61, "guest_to_neighbours_A": {"Ni": [1.94, 1.98, 1.98, 2.11, 2.17, 2.18], "Al": [2.4]}, "guest_Voronoi_volume_A3": 9.1, "largest_move_of_the_host_but_for_the_pushed_atom_A": 0.83, "guest_Bader_charge_e": -0.3, "change_in_work_function_eV": -0.05, "segregation_energy_eV": -2.67}, "change_in_work_of_separation_eV_per_guest": {"r²SCAN": -1.16, "PBEsol": -1.17, "RPBE": -0.93}, "at_this_coverage": {"r²SCAN": {"J_m2": -0.33, "percent_of_the_clean_work": -8.9}}, "agreement": "The methods agree on the sign. In r²SCAN, PBEsol and RPBE it lowers the work of separation of the boundary. They span 0.24 eV, or 21% of the largest."}, "with_the_guest_left_where_that_cut_finds_it": {"form": "added, 0.3 Å beyond the outermost plane of a face that ends in Ni", "r²SCAN": {"guest_to_neighbours_A": {"Ni": [1.92, 2.11, 2.11, 2.12], "Al": [2.51, 2.52, 2.53]}, "largest_move_of_the_host_A": 0.26, "guest_Bader_charge_e": -0.49, "change_in_work_function_eV": 0.18, "segregation_energy_eV": -2.6}, "change_in_work_of_separation_eV_per_guest": {"r²SCAN": -1.09, "PBEsol": -1.08, "RPBE": -0.94}, "at_this_coverage": {"r²SCAN": {"J_m2": -0.31, "percent_of_the_clean_work": -8.3}}, "agreement": "The methods agree on the sign. In r²SCAN, PBEsol and RPBE it lowers the work of this parting, which isn't the easiest. They span 0.15 eV, or 14% of the largest."}, "notes_on_the_results": {"doubts": ["So its faces are metastable, and the value of a guest that disturbs them is unsure by up to about 0.7 eV."]}}, "structure": {"about": "The lowest form at the boundary, relaxed in r²SCAN, in Å, from the guest outwards. The boundary is normal to z.", "cell": [[8.1, 0.0, 0.0], [4.05, 7.015, 0.0], [0.0, 0.0, 27.127]], "atoms": "B 0.00 0.00 0.00; Al 0.47 -0.28 2.10; Al 0.47 -0.28 -2.10; Al -1.89 1.08 0.00; Ni 0.32 1.92 -1.17; Ni 0.33 1.92 1.17; Ni -1.51 -1.25 -1.17; Ni -1.51 -1.25 1.17; Al 2.41 0.89 0.00; Al 0.43 -2.54 0.00; Ni 2.42 -1.41 -1.20; Ni 2.42 -1.41 1.20; Ni -1.67 0.95 -2.65; Ni -1.67 0.95 2.65; Ni 2.46 0.97 -2.61; Ni 2.46 0.97 2.61; Ni 0.39 -2.63 -2.61; Ni 0.39 -2.63 2.61; Al -1.63 3.27 -1.81; Al -1.63 3.27 1.81; Al -3.66 -0.24 -1.81; Al -3.66 -0.24 1.81; Al 0.40 2.10 -3.54; Al 0.40 2.10 3.54; Al -1.63 -1.41 -3.54; Al -1.63 -1.41 3.54; Al 2.38 3.29 -1.72; Al 2.38 3.30 1.73; Al -3.68 -2.56 0.00; Ni 0.41 -0.25 -4.46; Ni 0.41 -0.25 4.46; Al 2.44 -1.42 -3.56; Al 2.44 -1.42 3.56; Ni 4.40 2.13 -1.20; Ni 4.40 2.13 1.20; Ni -3.63 -2.59 -2.54; Ni -3.63 -2.59 2.54; Al -1.63 0.93 -5.16; Al -1.63 0.93 5.16; Ni -1.63 3.25 -4.33; Ni -1.63 3.25 4.33; Ni -3.64 -0.23 -4.33; Ni -3.64 -0.23 4.33; Al 2.43 0.93 -5.14; Al 2.43 0.93 5.14; Al 0.40 -2.59 -5.14; Al 0.40 -2.59 5.14; Ni 2.42 3.27 -4.28; Ni 2.42 3.27 4.28; Al 4.45 2.10 -3.56; Al 4.45 2.10 3.56; Ni 0.40 2.09 -6.00; Ni 0.40 2.09 6.00; Ni -1.62 -1.41 -6.00; Ni -1.62 -1.41 6.00; Ni 2.43 -1.42 -6.00; Ni 2.43 -1.42 6.00; Al -3.65 -2.58 -5.11; Al -3.65 -2.58 5.11; Al 0.40 -0.25 -6.86; Al 0.40 -0.25 6.86; Al -1.62 3.26 -6.81; Al -1.62 3.26 6.81; Al -3.65 -0.25 -6.81; Al -3.65 -0.25 6.81; Ni 4.45 2.09 -6.01; Ni 4.45 2.09 6.01; Ni -1.63 0.93 -7.62; Ni -1.63 0.93 7.62; Al 2.42 3.26 -6.79; Al 2.42 3.26 6.79; Ni 2.43 0.94 -7.61; Ni 2.43 0.94 7.61; Ni 0.40 -2.60 -7.60; Ni 0.40 -2.60 7.61; Al 0.40 2.09 -8.47; Al 0.40 2.09 8.47; Al -1.63 -1.42 -8.47; Al -1.63 -1.42 8.47; Ni -3.65 -2.58 -7.58; Ni -3.65 -2.58 7.59; Al 2.42 -1.42 -8.47; Al 2.42 -1.42 8.47; Ni 0.40 -0.25 -9.31; Ni 0.40 -0.25 9.31; Al 4.45 2.09 -8.47; Al 4.45 2.09 8.47; Ni -1.63 3.26 -9.29; Ni -1.63 3.26 9.29; Ni -3.65 -0.25 -9.29; Ni -3.65 -0.25 9.29; Ni 2.42 3.26 -9.28; Ni 2.42 3.26 9.28; Al -1.63 0.92 -10.05; Al -1.63 0.92 10.05; Al 2.42 0.92 -10.05; Al 2.42 0.92 10.05; Al 0.40 -2.59 -10.05; Al 0.40 -2.59 10.05; Al -3.65 -2.59 -10.04; Al -3.65 -2.59 10.04; Ni 0.39 2.09 -10.99; Ni 0.39 2.09 10.99; Ni -1.63 -1.42 -10.99; Ni -1.63 -1.42 10.99; Ni 2.42 -1.42 -10.98; Ni 2.42 -1.42 10.99; Al 0.39 -0.25 -11.80; Al 0.39 -0.25 11.80; Ni 4.44 2.09 -10.99; Ni 4.44 2.09 10.99; Al -1.63 3.26 -11.80; Al -1.63 3.26 11.80; Al -3.66 -0.25 -11.80; Al -3.66 -0.25 11.80; Al 2.42 3.26 -11.80; Al 2.42 3.26 11.80; Ni -1.63 0.92 -12.38; Ni -1.63 0.92 12.38; Ni 2.42 0.92 -12.38; Ni 2.42 0.92 12.38; Ni 0.39 -2.59 -12.38; Ni 0.39 -2.59 12.38; Ni -3.66 -2.59 -12.38; Ni -3.66 -2.59 12.38; Al 0.39 2.09 -13.56; Al -1.63 -1.42 -13.56; Al 2.42 -1.42 -13.56; Al 4.44 2.09 -13.56"}, "run_times": ["relaxations with the learned potential PET-MAD, which propose the guest's sites, 4 runs (128 atoms): 95 to 260 s each on 16 vCPUs (AMD EPYC, Intel Xeon).", "r²SCAN relaxation, 23 runs (128 to 129 atoms): 86 to 456 s each on 8 vCPUs (AMD EPYC, Intel Xeon).", "r²SCAN single point, with a search for lower electronic states, in the DFT code (128 atoms): 30 s on one H200.", "r²SCAN single point, with a search for lower electronic states, in the DFT code, 6 runs (128 to 129 atoms): 258 to 510 s each on 16 vCPUs (AMD EPYC).", "PBEsol stresses of the perfect crystal, for its lattice, in the DFT code (2 atoms): 5 s on 16 vCPUs (AMD EPYC).", "PBEsol single point, with a search for lower electronic states, in the DFT code, 4 runs (128 to 129 atoms): 56 to 229 s each on 16 vCPUs (AMD EPYC).", "RPBE stresses of the perfect crystal, for its lattice, in the DFT code (2 atoms): 7 s on 16 vCPUs (AMD EPYC).", "RPBE single point, with a search for lower electronic states, in the DFT code, 5 runs (128 to 129 atoms): 88 to 307 s each on 16 vCPUs (AMD EPYC).", "PBEsol single point, with a search for lower electronic states, in the DFT code (129 atoms): 24 s on one H200.", "r²SCAN single point, with a search for lower electronic states, in the DFT code, 2 runs (129 atoms): 53 to 65 s each on one H100.", "PBEsol single point, with a search for lower electronic states, in the DFT code, 2 runs (129 atoms): 22 to 25 s each on one H100.", "RPBE single point, with a search for lower electronic states, in the DFT code, 2 runs (129 atoms): 24 to 27 s each on one H100."]}